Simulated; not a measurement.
{"formula": "Cs9ScO4", "space_group": "I4/mcm", "property": "phonon spectrum", "method": {"name": "harmonic phonons by finite displacements in r²SCAN+rVV10", "program": "The DFT code for the forces and phonopy 4.13 for the interpolation, with our own scripts for the force constants and sums", "known_error": "Our tests against measurement had no spectrum whose electrons changed their state."}, "notes": ["Wavevectors q are in the reciprocal axes of the conventional cell. After ≡ comes the shortest equivalent one."], "caution": "Some of these results are doubtful; see the notes after them.", "values": {"has_imaginary_modes": null, "highest_frequency_cm-1": null, "mean_frequency_cm-1": null, "zero_point_energy_meV_per_atom": null, "vibrational_entropy_J_per_K_mol_atoms": null, "isochoric_heat_capacity_J_per_K_mol_atoms": null}, "structure": {"cell": {"a": 15.642, "c": 12.702}, "sites": [["Cs", "4c", 0, 0, 0], ["Cs", "8h", 0.0799, 0.5799, 0], ["Cs", "8h", 0.3351, 0.8351, 0], ["Cs", "16j", 0.2723, 0, 0.25], ["Sc", "4b", 0, 0.5, 0.25], ["O", "16l", 0.0722, 0.5722, 0.3432]], "relaxed_in": "r²SCAN+rVV10", "starting_structure": "a calculated one from the Open Quantum Materials Database"}, "ground_state": {"method": "r²SCAN+rVV10", "program": "dft", "energy_above_hull_meV_per_atom": 0, "magnetic_order": "ferromagnetic", "kind_of_order_is_decided_in_this_method": false}, "notes_on_the_results": {"notes": ["The spectrum isn't settled, since shifts of the atoms by about 0.003 Å changed the energy or the moments by more than harmonic forces allow.", "So the following numbers, which the forces give all the same, don't count as values. They may be far off, and show neither that the crystal is stable nor that it would distort. They were found by frozen waves at 2 distinct wavevectors, interpolated by phonopy from a superlattice that is at least 12 Å across. The lowest mode is 2i cm⁻¹ at the zone-boundary point q = (0, 0, 1) ≡ (1, 0, 0).", "At Γ the optical modes are at 8, 17, 21 (×2), 22, 23 (×2), 24, 26 (×2), 26, 28, 29 (×2), 30, 33 (×2), 33 (×2), 33, 35, 43, 45 (×2), 46 (×2), 47, 49, 54 (×2), 56 (×2), 57, 58, 61, 62, 63 (×2), 64, 64, 65, 65 (×2), 70 (×2), 74 (×2), 82, 87, 90, 96, 119 (×2), 127, 130 (×2), 133, 138, 149 (×2), 160, 165 (×2), 226, 234, 236, 255, 261 (×3), 279 (×2), 289, 521, 525 (×2), 543 (×2), 549, 586 and 593 cm⁻¹. No mode elsewhere is higher.", "On the zone's boundary, where a wave doubles the cell, the lowest mode at each point is 2i cm⁻¹ at q = (0, 0, 1) ≡ (1, 0, 0).", "The sums over the zone give a mean frequency of 132 cm⁻¹, a zero-point energy of 24.6 meV per atom, and at 298 K an entropy of 51.2 and a heat capacity of 23.4 J/(K·mol of atoms). The lowest gap in the spectrum runs from 74 to 81 cm⁻¹.", "The remaining notes are on the crystal's structure and ground state.", "The magnetic order is undecided, since the lowest states are too close to rank with confidence. DFT often gives a metal weak moments that the real one lacks, so this one's may not be real."]}, "run_times": {"this_property": ["r²SCAN+rVV10 single point, 24 runs (spin-polarised): from 99 s (28 atoms, 32 k-points) to 16 min (56 atoms, 16 k-points) on 16 vCPUs (AMD EPYC), summing to 3.2 h.", "phonopy, phonon spectrum and thermal properties from given force constants (28 atoms): 2 s on 4 vCPUs (AMD EPYC).", "Together these used 51 vCPU-hours."]}}